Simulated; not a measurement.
{"formula": "CsOH", "space_group": "Pnma", "property": "dielectric response", "method": {"name": "r²SCAN perturbation theory, at 0 K", "program": "dft"}, "notes": ["Harmonic stretches of bonds to H lie several per cent above the real ones.", "Any group that turns in the real crystal, and would add to the static permittivity, is held here in one orientation.", "The indices and the reflectance, at normal incidence, hold well below the gap and above the vibrations, and the polarisability is by Clausius and Mossotti's relation. A single permittivity is a mean over directions, and the single index and the reflectance follow from the mean electronic permittivity. The principal indices are listed lowest first, and the birefringence is their spread.", "Tensors have x along a and y in the plane of a and b, and a Born tensor is that of the atom at its site's listed position, with a row for each direction of the field.", "The listed frequencies are harmonic, at Γ and transverse, with each degenerate set given once. Stability away from Γ wasn't calculated.", "The remaining notes are on the crystal's structure and ground state.", "The gap in r²SCAN is typically 20 to 30% too narrow, by our tests."], "values": {"static_permittivity": 11.6, "electronic_permittivity": 2.77, "ionic_permittivity": 8.82, "refractive_index": 1.66, "principal_refractive_indices": [1.66, 1.662, 1.67], "birefringence": 0.01, "reflectance_below_the_gap": 0.062, "electronic_polarisability_Å3_per_formula_unit": 4.93, "static_permittivity_tensor": [[12.0, 0, 0], [0, 12.3, 0], [0, 0, 10.5]], "electronic_permittivity_tensor": [[2.76, 0, 0], [0, 2.79, 0], [0, 0, 2.76]], "born_charges_e": [{"site": "Cs", "mean": 1.32, "tensor": [[1.32, 0, -0.04], [0, 1.33, 0], [-0.04, 0, 1.31]]}, {"site": "O", "mean": -1.65, "tensor": [[-1.73, 0, -0.06], [0, -1.6, 0], [-0.05, 0, -1.62]]}, {"site": "H", "mean": 0.33, "tensor": [[0.41, 0, -0.11], [0, 0.27, 0], [-0.12, 0, 0.31]]}], "infrared_active_frequencies_cm-1": [50, 64, 115, 118, 121, 183, 202, 679, 793, 899, 3595, 3625], "permittivity_that_each_adds": [0.04, 0.07, 2.94, 3.11, 2.53, 0.0, 0.02, 0.04, 0.04, 0.01, 0.0, 0.0], "other_optical_frequencies_cm-1": [35, 38, 42, 54, 64, 69, 84, 88, 92, 115, 116, 160, 183, 198, 678, 756, 757, 796, 902, 3595, 3630], "highest_polar_longitudinal_frequency_cm-1": 3631}, "structure": {"cell": {"a": 4.502, "b": 4.332, "c": 11.414}, "sites": [["Cs", "4c", 0.2466, 0.25, 0.1117], ["O", "4c", 0.222, 0.25, 0.844], ["H", "4c", 0.377, 0.25, 0.7849]], "relaxed_in": "r²SCAN", "starting_structure": "a calculated one from the Materials Cloud three-dimensional crystals database, as copied in the data set Massive Atomic Diversity"}, "ground_state": {"method": "r²SCAN", "program": "dft", "energy_above_hull_meV_per_atom": 0, "magnetic_order": "none"}, "notes_on_the_results": {"notes": ["Of the 8.82 that the ions add to the mean permittivity, 3.11 comes from the vibration at 118 cm⁻¹ (kinetic energy 88% O and 11% Cs), 2.94 from that at 115 cm⁻¹ (86% O and 11% Cs) and 2.53 from that at 121 cm⁻¹ (86% O and 11% Cs). The polar vibrations' mean frequency, weighted by what each adds and taken over inverse squares, is 118 cm⁻¹.", "The lowest optical vibration's kinetic energy is 86% Cs and 14% O, and the highest one's 94% H.", "The structure's symmetry forbids piezoelectricity."], "on_the_method": {"known_error": "In our tests against measurements, in r²SCAN, electronic permittivities of main-group and closed-shell compounds were typically 4% too high (65 crystals), and static ones under 20 were 4% off (85, mostly measured at room temperature), but no tested crystal was molecular or hydrogen-bonded."}}, "run_times": {"this_property": ["r²SCAN DFPT Γ-point phonons, permittivity and Born charges with their ground state (12 atoms, 48 k-points, further k-points of its own for the field's response): 19 s on 16 vCPUs (AMD EPYC)."]}}